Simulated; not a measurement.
{"material": "amorphous B₂O₃ on InGaP₂", "family": "amorphous insulators on silicon, germanium and other cubic channels", "design": {"channel": "InGaP2", "host": "B", "guest": null, "share": 0.2, "nitrogen": 0}, "what": "band alignment of amorphous B₂O₃ and InGaP₂(001), as the mean of 10 stacks", "method": "A stack is periodic, with two abrupt interfaces on InGaP₂(001), and has no native oxide, interlayer, hydrogen or fixed charge. Both of the channel's faces end in Ga and In. The insulator has just enough extra anions to take the electrons of the faces' cut bonds. The channel is an unstrained, ordered cell of eight atoms, and not a random alloy. The insulator was melted and quenched between the faces by the learned potential PET-MAD, with every mass set to 25 u, under restraints that keep the channel whole, its back bonds free of anions, the anions apart and the film unpolarised. Then r²SCAN relaxed it for up to about eight steps at one k-point, with the channel's inner planes held, and lined up the two sides by the potentials at their atoms. The insulator's edges are medians over 6 cells of the glass alone, which PET-MAD quenched and r²SCAN relaxed. They are from PBE0 with 1/ε∞ of exact exchange, in one snapshot of PET-MAD's zero-point and 300 K vibrations. The channel's edges are HSE06's at r²SCAN's lattice, with the valence edge raised as spin–orbit coupling raises r²SCAN's. The code is our DFT code, but for the channel's lattice and spin–orbit shift and the glass's ε∞, which are VASP's. The optical permittivity is from r²SCAN in VASP.", "check_against_measurements": {"summary": "This method failed its check, against internal photoemission from one group on 12 channels and photoemission from seven groups on silicon. Between channels, a change in the insulator's conduction edge over the channel's valence edge was 0.68 eV off (root mean square), where 0.5 was allowed and predicting no change gives 0.70. A change of insulator was 0.69 eV off for electrons, against 0.64, and 0.87 for holes, against 0.92. Without silica, both were about twice as far off as predicting no change. Against internal photoemission, the conduction edges of insulators other than silica lay 0.5 eV too low on silicon, on average, and 0.5 eV too high on germanium. Barriers for holes were 0.7 eV too high on average, and Al₂O₃'s and HfO₂'s on silicon 0.9 to 2.3 eV too high. Nine of the alloy channels weren't compared, SiGe among them. The channel's gap, which the barrier for electrons subtracts, is unchecked, as are the density, the permittivity and the bonds.", "properties": {}}, "caveats": ["The potential feels no long-range field, and it sets where the ions near the interface end up, and so the interface's dipole. Melting eight pairs again in r²SCAN moved their mean barriers by up to 0.7 eV, and the standard errors leave that out.", "A stack has a gap if r²SCAN gives it over 0.3 eV at its one k-point. The others are averaged in, and the mean is unsound if they are the majority.", "By our own rule, a cell is partly crystallised if its cations' strongest Bragg peak is over half a perfect crystal's. Glassy ones have 0.15 to 0.4 of it, and some lie between.", "The hybrid's gaps of these glasses can miss those of real films by about 2 eV either way. Silica's is 9.9 eV against a measured 8.9 (Afanas'ev and Stesmans, 2000)."], "percent_of_stacks_with_a_gap": 100.0, "channel_gap_ev": 1.741, "values": {"electron_barrier_ev": 4.426, "hole_barrier_ev": 4.216, "insulator_gap_ev": 10.383, "density_g_cm3": 1.553, "optical_permittivity": 1.93}, "standard_errors_of_sampling": {"electron_barrier_ev": 0.163, "hole_barrier_ev": 0.205, "insulator_gap_ev": 0.211, "density_g_cm3": 0.052, "optical_permittivity": 0.038}, "standard_deviation_between_stacks_ev": 0.448, "with_the_glass_edges_from": {"r2scan": {"electron_barrier_ev": 3.331, "hole_barrier_ev": 1.528}, "hse06": {"electron_barrier_ev": 3.451, "hole_barrier_ev": 2.433}, "dielectric_dependent_pbe0_at_rest": {"electron_barrier_ev": 4.545, "hole_barrier_ev": 4.629}}, "partly_crystallised_but_counted_with_the_rest": {"stacks": "0 of 10", "cells_of_the_glass": "0 of 6"}, "definitions": "The barrier for holes is the channel's valence edge less the insulator's, and that for electrons is the insulator's conduction edge less the channel's. By our own rule, the glass's valence edge passes over one filled level for every 20 anions, which in oxides usually puts it 0.2 to 0.7 eV under the highest, and with nitrogen can put it further. Its conduction edge passes over up to as many empty levels that are spread over fewer than ten atoms.", "run_times": ["r²SCAN and HSE06 on the channel's crystal in our DFT code (8 atoms): 85 s on 16 vCPUs (Intel Xeon).", "melt, quench and vibrations of the glass with PET-MAD, 6 runs (130 atoms): 1,594 to 1,760 s each on 4 vCPUs (Intel Xeon).", "r²SCAN relaxation of the glass in our DFT code, 6 runs (130 atoms): 505 to 1,236 s each on 16 vCPUs (AMD EPYC, Intel Xeon).", "levels of the glass in our DFT code, once with HSE06 and twice with dielectric-dependent PBE0, 6 runs (130 atoms): 222 to 370 s each on 16 vCPUs (AMD EPYC, Intel Xeon).", "melt and quench of the insulator on the channel with PET-MAD, 10 runs (265 atoms): 843 to 1,855 s each on 16 vCPUs (AMD EPYC, Intel Xeon).", "r²SCAN relaxation of the stack in our DFT code, 10 runs (265 atoms): 224 to 879 s each on 16 vCPUs (AMD EPYC, Intel Xeon)."]}